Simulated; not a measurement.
{"material": "amorphous Ta₅₈Zr₄₂ oxide", "nominal_atomic_percent": {"O": 69.6, "Ta": 17.63, "Zr": 12.77}, "how_its_cells_were_made": "The learned potential PET-MAD-S 1.6 cooled 6 melts of about 102 atoms (starting temperature 4000 to 4500 K) at 89 to 98 K/ps, with its pressure corrected to DFT's, to 45% of their starting temperature, and then to 300 K in a few ps. VASP, in r²SCAN+rVV10 without spin, then relaxed each glass's atoms and volume at 0 K. Springs kept the hot anions from pairing. So fast a quench leaves more disorder than a real glass has, and the composition may really crystallise or unmix.", "cell": "Number 4 of 6. One cell's values scatter about the glass's.", "atoms_in_the_cell": {"O": 71, "Ta": 18, "Zr": 13}, "structure": {"method": "A learned potential's quench, last relaxed in r²SCAN+rVV10 by our DFT code.", "cubic_cell_side_angstrom": 11.043, "positions_angstrom": {"O": [[3.87, 5.21, 1.25], [7.84, 10.45, 6.17], [4.42, 9.09, 11.0], [9.8, 10.06, 9.9], [1.93, 7.91, 5.92], [10.7, 1.33, 10.48], [8.92, 9.16, 4.12], [5.13, 10.46, 6.2], [0.07, 6.13, 0.3], [1.28, 9.23, 9.38], [3.91, 1.43, 2.4], [3.43, 8.02, 3.87], [2.61, 2.33, 4.3], [7.81, 2.34, 2.86], [0.07, 3.85, 9.8], [6.03, 10.33, 2.86], [2.31, 7.74, 0.65], [2.23, 3.02, 8.94], [8.38, 8.21, 7.67], [11.01, 6.82, 8.13], [4.79, 2.37, 9.59], [1.47, 4.12, 1.64], [7.52, 5.86, 1.09], [5.46, 3.47, 2.52], [4.61, 4.81, 8.57], [6.63, 5.41, 3.57], [5.63, 1.72, 4.6], [7.2, 8.84, 0.37], [7.24, 5.7, 7.19], [2.41, 4.39, 6.54], [0.64, 5.55, 4.93], [9.34, 2.13, 8.17], [0.69, 10.0, 1.23], [9.43, 0.35, 2.21], [8.61, 4.54, 9.35], [10.41, 4.54, 7.18], [6.62, 10.17, 9.17], [8.86, 7.09, 9.91], [3.15, 10.05, 2.34], [9.52, 8.55, 1.46], [4.37, 0.07, 9.06], [0.57, 8.54, 3.34], [4.24, 6.71, 6.02], [0.05, 1.5, 6.09], [5.84, 4.43, 0.06], [9.23, 6.92, 5.62], [8.5, 4.38, 5.27], [7.67, 1.94, 10.35], [5.37, 4.11, 5.93], [5.85, 0.38, 0.53], [5.6, 7.42, 8.45], [3.83, 1.94, 6.94], [7.9, 2.03, 5.61], [9.75, 3.21, 0.91], [3.33, 8.96, 7.65], [0.25, 10.98, 4.03], [3.57, 4.66, 4.11], [6.5, 1.42, 7.83], [0.84, 1.69, 2.01], [10.25, 3.26, 3.96], [3.24, 2.83, 0.42], [2.44, 5.12, 10.23], [0.06, 9.44, 6.81], [9.67, 5.99, 2.81], [5.43, 7.41, 1.94], [1.95, 6.43, 2.75], [2.56, 10.55, 5.07], [2.38, 6.54, 8.22], [2.04, 0.75, 10.31], [1.81, 0.33, 7.6], [6.32, 8.2, 5.5]], "Ta": [[4.22, 4.11, 10.35], [6.48, 0.73, 6.14], [1.81, 5.88, 0.85], [3.0, 1.32, 8.59], [8.05, 8.58, 5.78], [1.39, 8.08, 7.79], [9.89, 5.5, 4.53], [5.89, 5.49, 1.85], [5.41, 5.91, 7.31], [2.18, 8.44, 2.4], [10.13, 9.71, 2.81], [0.5, 10.56, 10.5], [3.61, 3.3, 5.67], [9.8, 2.23, 2.47], [9.3, 2.9, 9.85], [6.15, 1.02, 9.74], [0.85, 10.86, 5.95], [5.7, 9.18, 1.34]], "Zr": [[9.64, 2.8, 6.3], [1.24, 4.87, 8.3], [4.74, 9.12, 9.08], [3.31, 3.42, 2.46], [8.26, 8.98, 9.58], [9.29, 6.69, 0.88], [1.18, 2.66, 0.04], [9.04, 6.09, 8.05], [6.82, 3.57, 4.42], [2.49, 6.27, 4.76], [4.01, 8.87, 5.68], [5.92, 1.25, 2.41], [2.18, 0.56, 3.18]]}}, "density": {"method": "The volume that VASP's r²SCAN+rVV10 gave after the learned potential's quench.", "known_error": "It was 4% from the measured density (root mean square) in 45 oxide glasses and dense films.", "g_per_cm3": 6.88}, "thermal_conductivity": {"method": "Calculated by the harmonic theory of Allen and Feldman, in r²SCAN+rVV10 without spin, by our plane-wave PAW DFT code. That relaxed the cell's atoms again at its volume, to 0.003 eV/Å, and found its force constants by perturbation theory, at 500 eV and Γ. They were interpolated to 4×4×4 wavevectors, with the long-ranged forces of the Born charges. A mode's diffusivity sums its couplings to the others by the heat flux, and we gave that sum's delta function a Gaussian's standard deviation of 1.1 meV, which is four spacings of the lower half of the modes. The modes have Bose–Einstein statistics, and the structure is frozen at every temperature. Anharmonicity, the long free paths of sound waves, any electrons' heat and a film's interfaces are left out.", "known_error": "It usually reads low, and it failed its check on films. For about 55 bulk oxide glasses at room temperature, it gave a median 0.8 of the measured value, and 0.65 to 1.1 for eight in ten. About a quarter of those were measured as diffusivities, which we multiplied by our own heat capacities. For 19 oxide and nitride films the median was 0.8 too, but that range was 0.5 to 1.6, and it predicted the changes between one laboratory's films no better than assuming none. In–Zn and In–Ga–Zn oxides read 0.45 to 0.75, and no oxide of Hf or Zr could be checked. Other temperatures are nearly unchecked, and the cold values can be much lower still, as Si₃N₄'s was at 100 K.", "cautions": ["Some of these results are doubtful; see the notes after them."], "at_300_k_w_per_m_k": 0.849, "along_x_y_and_z_at_300_k_w_per_m_k": [0.811, 0.898, 0.839], "by_temperature_w_per_m_k": {"100 K": 0.442, "150 K": 0.601, "200 K": 0.712, "250 K": 0.792, "300 K": 0.849, "400 K": 0.923, "500 K": 0.966, "600 K": 0.992}, "notes_on_the_results": {"cautions": ["In this cell, some interpolated modes away from Γ are imaginary, and are left out."]}}, "dielectric_response": {"method": "Perturbation theory in r²SCAN+rVV10 by our DFT code, on a shifted 2×2×2 mesh, with the ions' part from the harmonic modes at Γ. One soft mode can dominate that part in a cell.", "known_error": "These weren't themselves checked against measurements. In 356 oxide cells both constants were a median 2% above those of a method in VASP, whose static constant erred by about 25% against measured oxides. That one was 1.6 to 1.8 times too high for five of nine films with much La or Zr, and only 0.4 to 0.6 of the four highest measured constants, those of Nb₂O₅, SrTa₂O₆, LaLuO₃ and a bismuth borate.", "electronic_dielectric_constant": 4.49, "static_dielectric_constant": 21.8, "mean_born_charges_e": {"O": -2.54, "Ta": 6.08, "Zr": 5.46}}, "run_times": ["r²SCAN+rVV10 relaxation, perturbation theory with a field and Allen–Feldman sums in our DFT code (102 atoms): 629 s on 16 vCPUs (AMD EPYC)."]}